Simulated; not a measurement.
{"formula": "C4H6AgN3", "space_group": "Pna2_1", "property": "band gap", "method": {"name": "HSE06, without phonons or spin–orbit coupling, but for the values that name the coupling", "program": "dft", "known_error": "In our tests on crystals other than halides to which it gave 4 to 6 eV, HSE06 missed 14 measured band gaps by 0.4 eV on average, nearly always too narrow, and 28 edges of absorption by as much, either way."}, "notes": ["The remaining notes are on the crystal's structure and ground state.", "Another structure of this formula may hold other molecules, as an isomer does, and then isn't a form of the same compound."], "caution": "The crystal's structure or ground state is in some doubt; see the notes after the results.", "values": {"band_gap_eV": 4.92, "gap_type": "direct", "valence_top_at": "Γ", "conduction_bottom_at": "Γ", "least_direct_gap_eV": 4.92, "band_gap_with_spin_orbit_eV": 4.91}, "structure": {"cell": {"a": 6.796, "b": 8.207, "c": 9.495}, "sites": [["Ag", "4a", 0.1998, 0.22, 0], ["C", "4a", 0.0011, 0.0743, 0.2705], ["C", "4a", -0.0042, 0.3403, 0.573], ["C", "4a", 0.0048, 0.452, 0.7019], ["C", "4a", 0.2083, 0.4811, 0.7524], ["N", "4a", 0.0164, 0.9618, 0.369], ["N", "4a", 0.1684, 0.0916, 0.195], ["N", "4a", 0.2039, 0.9018, 0.3572], ["H", "4a", 0.0595, 0.4293, 0.175], ["H", "4a", 0.0831, 0.5996, 0.2875], ["H", "4a", 0.0355, 0.2155, 0.6007], ["H", "4a", 0.0971, 0.3824, 0.4911], ["H", "4a", 0.1298, 0.8539, 0.7529], ["H", "4a", 0.1521, 0.6605, 0.0288]], "relaxed_in": "r²SCAN+rVV10", "starting_structure": "a measured one from the Crystallography Open Database"}, "ground_state": {"method": "r²SCAN+rVV10", "program": "dft", "energy_above_hull_meV_per_atom": 195, "band_gap_eV": 3.78, "magnetic_order": "none"}, "notes_on_the_results": {"notes": ["The gap with spin–orbit coupling is HSE06's, less the 0.01 eV that the coupling takes from the gap in r²SCAN on this structure.", "The remaining notes are on the crystal's structure and ground state.", "Its volume ends 5% smaller than in the measured structure from which it began.", "Another structure of this formula, a measured one (COD 7200314) in space group I-42d, lies 16 meV per atom below the crystal."]}, "run_times": {"this_property": ["HSE06 single point with band energies (56 atoms, 12 k-points, bands at 7 k-points): 41 s on 16 vCPUs (AMD EPYC).", "r²SCAN single point (56 atoms, 24 k-points): 31 s on 4 vCPUs (AMD EPYC).", "r²SCAN single point (56 atoms, 72 k-points): 20 s on 16 vCPUs (AMD EPYC).", "r²SCAN single point with band energies, 2 runs (56 atoms, 24 k-points): 11 s (bands at 5 k-points) and 25 s (bands at 60 k-points) on 16 vCPUs (AMD EPYC).", "r²SCAN+SOC single point with band energies (56 atoms, 24 k-points, with a search for the band edges over many further k-points): 2.8 min on 16 vCPUs (AMD EPYC).", "Together these used 73 vCPU-minutes.", "Of these, the runs added for a study of the band edges with spin–orbit coupling (methods run: r²SCAN, r²SCAN+SOC) used 62 vCPU-minutes.", "A calculation may also rest on runs that weren't added for it."]}}